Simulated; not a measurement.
{"series": "A molecule breaks one of its bonds on a bare surface (the surface: bare MgO(100))", "what_changes": "the etchant", "about": "These values are gathered from the members' own records, and the series may have further members that aren't given here. A pair of members is compared in the methods that have both. The methods disagree on it if two put it in opposite orders, each by more than any stated margin, and it's otherwise too close to tell if one is within that margin. Signs are counted likewise. A percentage is null where the mean size is within the margin. Agreement between methods doesn't show that they're right.", "quantities": [{"quantity": "the barrier from the lowest earlier minimum on the surface to the saddle, in eV"}, {"quantity": "the largest rise on the whole way from the reactants to the products, any desorption included, in eV"}, {"quantity": "the saddle's energy from the gas, in eV"}, {"quantity": "the adsorption energy, in eV", "methods_and_checks": ["Plane-wave PAW DFT on slabs in VASP 6.6.1, with no zero-point terms. A learned potential proposed the structures, r²SCAN+rVV10 converged them, and any other method is a single point on those. This sort of step hasn't been checked against measurements. Where 17 saddles from the same search were set against experiments, mostly for small molecules on silicon and metals, r²SCAN+rVV10's energy from the gas was off by 0.38 eV on average (70% of their mean size), and too low in 16. These checks, and any counts of repeated searches, are from calculations in our DFT code, another code. The quickest 26 of 28 steps that were searched afresh in both codes had the same sort of outcome, though in one a search found only a part of the path. Their r²SCAN+rVV10 barriers and other energies differed by a mean 0.018 eV (under 2%), and by at most 0.05 eV but for two reaction energies (0.13 and 0.28 eV), whose searches probably found different products. The other 2 weren't compared. RPBE has no dispersion term, so can put a state that dispersion binds, as it does a large adsorbed molecule, far too high. The methods' agreement is therefore also counted without it."]}, {"quantity": "the reaction energy, in eV", "methods_and_checks": ["Plane-wave PAW DFT on slabs in VASP 6.6.1, with no zero-point terms. A learned potential proposed the structures, r²SCAN+rVV10 converged them, and any other method is a single point on those. This sort of step hasn't been checked against measurements. Where 17 saddles from the same search were set against experiments, mostly for small molecules on silicon and metals, r²SCAN+rVV10's energy from the gas was off by 0.38 eV on average (70% of their mean size), and too low in 16. These checks, and any counts of repeated searches, are from calculations in our DFT code, another code. The quickest 26 of 28 steps that were searched afresh in both codes had the same sort of outcome, though in one a search found only a part of the path. Their r²SCAN+rVV10 barriers and other energies differed by a mean 0.018 eV (under 2%), and by at most 0.05 eV but for two reaction energies (0.13 and 0.28 eV), whose searches probably found different products. The other 2 weren't compared. RPBE has no dispersion term, so can put a state that dispersion binds, as it does a large adsorbed molecule, far too high. The methods' agreement is therefore also counted without it. A member's note names its product. In a plain one just one of the gas's bonds has parted, no halogen has taken the site of one of the surface's anions, and no two of those have bonded. A product that has reacted further can lie far lower, and so doesn't compare with plain ones."], "members": [{"member": "Br₂", "note": "Its path ends as Br (on 1 Mg) + Br (on 1 O).", "r²SCAN+rVV10": 0.15, "HSE06-D3(BJ)": -0.02, "rev-vdW-DF2": 0.33, "RPBE": 0.84}, {"member": "CCl₄", "note": "Its own record lists a doubt. Its path ends as CCl₃ (on 2 Mg) + Cl (on 2 Mg), where the CCl₃ is held only through its Cl, with no bond from its C to the surface. It's to the lowest product found, which is at another bond or site than the path. The path's own is +0.83 eV in r²SCAN+rVV10. The lowest product also has Mg33–O81 parted, which its energy includes. The lowest product found with no other bond of the gas parted is CCl₃ (on 3 Mg and 1 O) + Cl (on 1 Mg).", "r²SCAN+rVV10": -1.46, "HSE06-D3(BJ)": -1.68, "rev-vdW-DF2": -1.19, "RPBE": -0.28}, {"member": "CF₃I", "note": "Its own record lists a doubt. Its path ends as CF₃ (on 2 Mg and 1 O) + I (on 2 Mg), with the surface's Mg33–O81 parted.", "r²SCAN+rVV10": -1.66, "HSE06-D3(BJ)": -1.86, "rev-vdW-DF2": -1.27, "RPBE": -0.58}, {"member": "CF₄", "note": "Its own record lists a doubt. Its path ends as CF₃ (on 1 Mg and 1 O) + F (on 1 Mg), with the surface's Mg33–O81 parted.", "r²SCAN+rVV10": -0.65, "HSE06-D3(BJ)": -0.52, "rev-vdW-DF2": -0.47, "RPBE": 0.09}, {"member": "CHF₃", "note": "Its path ends as CHF₂ (on 1 Mg and 1 O) + F (on 1 Mg). It's to the lowest product found, which is at another bond or site than the path. The path's own is -0.27 eV in r²SCAN+rVV10. The lowest product found with no other bond of the gas parted is CHF₂ (on 2 Mg and 1 O) + F (on 1 Mg).", "r²SCAN+rVV10": -0.98, "HSE06-D3(BJ)": -0.85, "rev-vdW-DF2": -0.78, "RPBE": -0.17}, {"member": "CH₂F₂", "note": "Its path ends as CH₂F (on 1 Mg and 1 O) + F (on 1 Mg). It's to the lowest product found, which is at another bond or site than the path. The path's own is -0.66 eV in r²SCAN+rVV10. The lowest product found with no other bond of the gas parted is another form of CH₂F (on 1 Mg and 1 O) + F (on 1 Mg).", "r²SCAN+rVV10": -0.77, "HSE06-D3(BJ)": -0.68, "rev-vdW-DF2": -0.6, "RPBE": -0.05}, {"member": "CH₃Cl", "note": "Its path ends as CH₃ (on 1 O) + Cl (on 1 Mg).", "r²SCAN+rVV10": -0.38, "HSE06-D3(BJ)": -0.49, "rev-vdW-DF2": -0.21, "RPBE": 0.32}, {"member": "CH₃F", "note": "Its path ends as CH₃ (on 1 O) + F (on 1 Mg).", "r²SCAN+rVV10": -0.35, "HSE06-D3(BJ)": -0.36, "rev-vdW-DF2": -0.24, "RPBE": 0.22}, {"member": "COF₂", "note": "Its own record lists a doubt. Its path starts from an adduct with the surface, whose forming wasn't followed. Its path ends as COF (on 1 Mg and 1 O) + F (on 2 Mg), with the surface's Mg33–O81 parted.", "r²SCAN+rVV10": -0.79, "HSE06-D3(BJ)": -0.73, "rev-vdW-DF2": -0.66, "RPBE": -0.21}, {"member": "ClF₃", "note": "Its own record lists a doubt. One of its states has no gap, and so no true spin state. Its path ends as ClF₂ (on 2 Mg and 1 O) + F (on 2 Mg). It's to the lowest product found, which is at another bond or site than the path. The path's own is -1.60 eV in r²SCAN+rVV10. The lowest product found with no other bond of the gas parted is ClF₂ (on 2 Mg and 1 O) + F (on 1 Mg).", "r²SCAN+rVV10": -1.9, "HSE06-D3(BJ)": -1.8, "rev-vdW-DF2": -1.64, "RPBE": -0.91}, {"member": "Cl₂", "note": "Its own record lists a doubt. Its path ends as Cl (on 1 Mg) + Cl (on 1 O). It's to the lowest product found, which is at another bond or site than the path. The path's own is -0.05 eV in r²SCAN+rVV10. The lowest product found is Cl (on 1 Mg) + Cl (on 2 Mg).", "r²SCAN+rVV10": -0.35, "HSE06-D3(BJ)": -0.11, "rev-vdW-DF2": -0.09, "RPBE": 0.42}, {"member": "F₂", "note": "Its path ends as F (on 1 Mg and 1 O) + F (on 1 Mg). It's to the lowest product found, which is at another bond or site than the path. The path's own is -1.54 eV in r²SCAN+rVV10. The lowest product found is 2 F (each on 2 Mg), which leaves two unpaired electrons on the surface's anions.", "r²SCAN+rVV10": -2.62, "HSE06-D3(BJ)": -2.02, "rev-vdW-DF2": -2.33, "RPBE": -1.9}, {"member": "NF₃", "note": "Its path ends as F (on 1 Mg) + NF₂ (on 3 Mg and 1 O), with the surface's O49–Mg65 and Mg65–O81 parted. It's to the lowest product found, which is at another bond or site than the path. The path's own is -0.87 eV in r²SCAN+rVV10. The lowest product found with no other bond of the gas parted is another form of F (on 1 Mg) + NF₂ (on 3 Mg and 1 O). At another site the product's fragments didn't hold, but parted further as DFT relaxed them, for a reaction energy of -1.69 eV in r²SCAN+rVV10.", "r²SCAN+rVV10": -1.1, "HSE06-D3(BJ)": -0.93, "rev-vdW-DF2": -0.91, "RPBE": -0.32}, {"member": "PF₃", "note": "Its own record lists a doubt. Its path starts from an adduct with the surface, whose forming wasn't followed. Its path ends as F (on 2 Mg) + PF₂ (on 2 Mg and 1 O), with the surface's Mg33–O81 parted. DFT also met a lower product, in which F98 has taken O81's site, for a reaction energy of -2.24 eV in r²SCAN+rVV10.", "HSE06-D3(BJ)": -0.35, "rev-vdW-DF2": -0.19, "RPBE": 0.39}, {"member": "SF₄", "note": "Its own record lists a doubt. Its path starts from an adduct with the surface, whose forming wasn't followed. Its path ends as F (on 1 Mg) + SF₃ (on 2 Mg and 1 O), with the surface's Mg33–O81 parted. It's to the lowest product found, which is at another bond or site than the path. The path's own is -0.98 eV in r²SCAN+rVV10. The lowest product also has Mg33–O81 and O49–Mg65 parted, which its energy includes. The lowest product found with no other bond of the gas parted is F (on 2 Mg) + SF₃ (on 2 Mg and 1 O).", "r²SCAN+rVV10": -1.25, "HSE06-D3(BJ)": -1.19, "rev-vdW-DF2": -1.04, "RPBE": -0.45}, {"member": "SOCl₂", "note": "Its own record lists a doubt. Its path ends as Cl (on 1 Mg) + SOCl (on 2 Mg and 1 O), with the surface's Mg33–O81 parted.", "r²SCAN+rVV10": -1.47, "HSE06-D3(BJ)": -1.74, "rev-vdW-DF2": -1.16, "RPBE": -0.32}]}]}